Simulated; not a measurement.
{"film": "amorphous Ga–Zn oxide (Ga:Zn = 5:1)", "defect": "none", "method": "Plane-wave PAW DFT in VASP 6.6.1, with the potentials In_d, Ga_d_GW, Zn, O and H, at 450 eV, in a periodic amorphous cell of about 72 metal atoms, made self-consistent at the one k-point (¼, ¼, ¼). Each run begins with a rough one in PBEsol, which in a charged cell gives a BRMIX warning, as it starts from neutral atoms. Every run is a single point at a structure that r²SCAN relaxed in our DFT code, in a cell that a learned potential had quenched. r²SCAN and LAK are meta-GGAs, and HSE06 is a screened hybrid. A quadrupole coupling, as NMR sees it, is C_Q = eQV_zz/h, where V_zz is the largest principal value in size of the electric field gradient at the nucleus, with the atoms at rest and no spin. η is that tensor's asymmetry, from 0 to 1, and near 1 the sign of C_Q means little. Q is 2.85783 for ²H, −25.58 for ¹⁷O, 772 for ¹¹⁵In, 107 for ⁷¹Ga and 122 for ⁶⁷Zn, in mb (Pyykkö, Mol. Phys. 116, 1328, 2018), the last good to 8%. The cores are frozen, so their polarisation is left out. Semicore r²SCAN frees the s and p shells under the metals' d shells, with their _sv_GW potentials at 520 eV. In, Ga and Zn count as bonded to O within 2.65, 2.35 and 2.5 Å, and to H within 2.45, 2.2 and 2.25, and H to O within 1.3.", "film's_making": "The film is modelled by 8 cubic, periodic and stoichiometric cells of 174 atoms, with no surface and no hydrogen of their own. A learned potential cooled each from a melt, at 10 K/ps from 1,900 to 700 K, at no pressure. r²SCAN relaxed the cells to zero pressure, though a cube keeps a shear stress of about 1 GPa, and aged them: it put a vacancy (neutral, and +2) or a proton at each O, or a hydride beside each metal atom, relaxed, undid that and relaxed again, and kept any form that was over 0.04 eV lower with no O–O or metal–metal bond. A wider search can still find lower ones. A sputtered or ALD film isn't made so, and its structure may differ.", "known_errors": "Against PySCF's r²SCAN with all electrons in 11 small molecules, the gradients at In, Ga and Zn were on average 10 to 12% too small with the usual potentials, and 2 to 4% with semicore ones, which free the next s and p shells. With either they were about 4% too small at O, and 3% too large at H. In four cells of amorphous InGaZnO₄, semicore potentials raised In's by 10%, Ga's by 9% and Zn's by 4%. No value here is corrected for that. In five defects' cells with the usual potentials, a cutoff of 600 eV or four k-points moved an element's in r²SCAN by under 1% on average. No larger cell was tried, and no second code has repeated a film.", "lab_check": "Against seven measured couplings of Zn, Ga and O in crystalline oxides and hydroxides, r²SCAN's median miss was 20%, which misses our bar of 15%, LAK's 20% and HSE06's 18%. r²SCAN's were 20 to 26% too small at three Ga, 43% at the one Zn, and up to 17% too large at three O. With semicore potentials, which we tried afterwards, its median miss was 18%. We found none at In or H, or in a film.", "series": "Quadrupole couplings: perfect cells of amorphous Ga–Zn oxide (Ga:Zn = 5:1)", "cell": {"name": "cell 3", "atoms": "Ga60 Zn12 O102", "side_Å": 12.83, "film's_density_g/cm³": 5.2}, "⁷¹Ga": {"columns": "the atom (and its neighbours), its shortest and longest bonds in Å, C_Q in MHz in r²SCAN, LAK, HSE06 and semicore r²SCAN, and η in r²SCAN", "rows": ["0 (4 O) 1.80 1.89 -11.0 -11.0 -11.4 -12.1 0.21", "1 (4 O) 1.82 1.89 -16.6 -16.6 -17.4 -18.4 0.72", "2 (4 O) 1.82 1.86 14.6 14.5 15.1 15.8 0.90", "3 (4 O) 1.83 1.88 11.7 11.7 12.1 12.7 0.44", "4 (5 O) 1.88 2.06 20.4 20.5 20.8 21.9 0.23", "5 (4 O) 1.82 1.91 17.6 17.5 18.2 19.1 0.26", "6 (5 O) 1.87 2.04 6.2 6.2 6.4 6.4 0.82", "7 (4 O) 1.78 1.92 26.3 26.4 27.4 28.5 0.34", "8 (4 O) 1.80 1.87 -12.3 -12.3 -12.7 -13.5 0.34", "9 (5 O) 1.88 2.04 -12.5 -12.7 -13.1 -13.9 0.77", "10 (5 O) 1.92 1.97 13.8 13.9 14.1 14.2 0.57", "11 (4 O) 1.79 1.91 -23.6 -23.7 -24.7 -25.8 0.68", "12 (4 O) 1.82 1.86 -10.7 -10.6 -11.1 -11.4 0.30", "13 (5 O) 1.90 1.98 -13.8 -13.9 -14.3 -14.9 0.85", "14 (4 O) 1.79 1.89 -20.4 -20.4 -21.3 -22.3 0.28", "15 (4 O) 1.84 1.88 24.7 24.5 25.4 26.9 0.41", "16 (5 O) 1.87 2.05 22.5 22.8 23.4 25.0 0.82", "17 (4 O) 1.77 1.93 -32.8 -33.0 -34.5 -35.8 0.59", "18 (5 O) 1.86 2.15 -14.0 -14.2 -14.6 -15.3 0.68", "19 (5 O) 1.80 2.29 27.5 27.5 28.1 29.6 0.06", "20 (5 O) 1.89 1.97 17.5 17.7 18.2 19.0 0.67", "21 (4 O) 1.79 1.88 14.7 14.6 15.2 16.4 0.09", "22 (4 O) 1.81 1.93 20.2 20.4 20.9 22.1 0.94", "23 (5 O) 1.88 1.98 24.6 24.7 25.2 27.1 0.51", "24 (4 O) 1.81 1.86 12.9 12.7 13.1 13.7 0.22", "25 (4 O) 1.82 1.95 24.0 24.4 24.8 25.6 0.27", "26 (5 O) 1.83 2.08 23.7 23.9 24.4 25.1 0.26", "27 (4 O) 1.84 1.88 -8.3 -8.3 -8.7 -9.2 0.87", "28 (6 O) 1.91 2.10 16.7 17.1 17.2 17.6 0.32", "29 (4 O) 1.79 1.95 23.2 23.3 24.1 25.2 0.31", "30 (5 O) 1.90 1.96 19.0 19.1 19.6 20.5 0.05", "31 (4 O) 1.79 1.89 -25.4 -25.2 -26.6 -27.6 0.71", "32 (4 O) 1.82 1.88 16.8 16.8 17.3 18.3 0.69", "33 (6 O) 1.97 2.20 -8.1 -8.1 -8.4 -9.1 0.79", "34 (4 O) 1.78 1.90 -22.5 -22.4 -23.4 -24.4 0.69", "35 (4 O) 1.83 1.91 20.3 20.4 20.8 22.1 0.75", "36 (5 O) 1.90 1.97 18.0 18.2 18.5 19.7 0.22", "37 (4 O) 1.85 1.90 19.5 19.5 20.1 20.9 0.89", "38 (4 O) 1.85 1.93 25.8 25.9 26.6 28.2 0.43", "39 (5 O) 1.91 2.05 13.4 13.6 13.6 14.0 0.59", "40 (4 O) 1.82 1.88 -20.5 -20.5 -21.2 -22.7 0.52", "41 (4 O) 1.77 1.88 -25.0 -25.1 -26.2 -27.4 0.30", "42 (5 O) 1.87 1.97 8.4 8.5 -8.8 9.6 0.98", "43 (4 O) 1.80 1.87 18.8 18.7 19.4 20.3 0.14", "44 (4 O) 1.82 1.86 15.4 15.3 16.1 16.4 0.81", "45 (4 O) 1.83 1.86 3.9 4.0 4.1 4.1 0.33", "46 (4 O) 1.80 1.90 -15.5 -15.4 -16.0 -16.5 0.61", "47 (4 O) 1.83 1.89 11.9 12.1 12.1 12.9 0.63", "48 (4 O) 1.83 1.90 12.5 12.5 13.0 13.9 0.64", "49 (4 O) 1.82 1.91 18.8 18.7 19.4 20.5 0.37", "50 (4 O) 1.83 1.90 19.1 19.2 19.6 21.4 0.41", "51 (4 O) 1.81 1.88 24.0 23.9 24.8 26.3 0.62", "52 (5 O) 1.87 2.09 15.8 15.8 16.1 17.2 0.79", "53 (5 O) 1.86 2.00 21.3 21.2 21.9 23.0 0.81", "54 (4 O) 1.83 1.89 23.0 23.0 23.7 25.3 0.21", "55 (5 O) 1.85 2.06 -13.4 -13.5 -13.8 -14.3 0.90", "56 (5 O) 1.82 2.04 -15.7 -15.8 -16.3 -16.7 0.54", "57 (5 O) 1.86 2.04 18.5 18.4 19.0 20.1 0.75", "58 (4 O) 1.81 1.92 20.1 20.2 21.2 21.8 0.52", "59 (4 O) 1.80 1.90 17.7 17.7 18.4 18.8 0.61"], "mean_size_of_C_Q_MHz": {"all": {"r²SCAN": 17.8, "LAK": 17.8, "HSE06": 18.4, "semicore r²SCAN": 19.3}, "the 38 with 4 O": {"r²SCAN": 18.5, "LAK": 18.5, "HSE06": 19.2, "semicore r²SCAN": 20.1}, "the 20 with 5 O": {"r²SCAN": 17.0, "LAK": 17.1, "HSE06": 17.5, "semicore r²SCAN": 18.4}}}, "⁶⁷Zn": {"columns": "the atom (and its neighbours), its shortest and longest bonds in Å, C_Q in MHz in r²SCAN, LAK, HSE06 and semicore r²SCAN, and η in r²SCAN", "rows": ["60 (4 O) 1.92 2.06 -13.1 -13.2 -13.4 -13.7 0.66", "61 (5 O) 1.97 2.23 -11.1 -11.4 -11.5 -11.9 0.88", "62 (4 O) 1.98 2.03 19.6 19.9 19.7 21.6 0.23", "63 (5 O) 1.92 2.22 -19.7 -20.0 -20.6 -20.5 0.44", "64 (6 O) 1.93 2.41 -22.3 -22.7 -22.9 -22.5 0.69", "65 (4 O) 1.90 2.01 23.9 24.2 24.3 24.1 0.88", "66 (4 O) 1.91 2.03 -16.7 -16.8 -17.3 -17.4 0.83", "67 (4 O) 1.94 2.02 31.8 32.4 31.9 33.5 0.30", "68 (5 O) 1.89 2.44 -28.1 -28.5 -29.3 -29.6 0.81", "69 (5 O) 1.91 2.45 18.6 19.1 19.0 19.4 0.82", "70 (4 O) 1.97 2.06 -17.5 -17.6 -18.2 -18.9 0.56", "71 (4 O) 1.91 2.07 -13.5 -13.7 -14.0 -12.9 0.59"], "mean_size_of_C_Q_MHz": {"all": {"r²SCAN": 19.6, "LAK": 20.0, "HSE06": 20.2, "semicore r²SCAN": 20.5}, "the 7 with 4 O": {"r²SCAN": 19.4, "LAK": 19.7, "HSE06": 19.8, "semicore r²SCAN": 20.3}, "the 4 with 5 O": {"r²SCAN": 19.4, "LAK": 19.7, "HSE06": 20.1, "semicore r²SCAN": 20.4}}}, "¹⁷O": {"columns": "the atom (and its neighbours), its shortest and longest bonds in Å, C_Q in MHz in r²SCAN, LAK, HSE06 and semicore r²SCAN, and η in r²SCAN", "rows": ["72 (Ga2) 1.77 1.77 5.39 5.04 5.55 5.40 0.50", "73 (Ga3) 1.78 2.09 5.88 5.54 6.03 5.90 0.33", "74 (Ga3) 1.85 1.90 5.04 4.71 5.24 5.06 0.51", "75 (Ga3Zn) 1.83 2.44 4.25 4.05 4.38 4.27 0.35", "76 (Ga3) 1.88 1.90 5.49 5.09 5.72 5.51 0.56", "77 (Ga4) 1.88 2.04 2.69 2.62 2.73 2.70 0.92", "78 (Ga3) 1.85 2.02 4.89 4.63 5.02 4.90 0.51", "79 (Ga2Zn) 1.80 1.92 5.32 4.96 5.50 5.34 0.28", "80 (Ga3) 1.85 1.97 3.47 3.22 3.64 3.48 0.53", "81 (Ga3) 1.82 1.93 5.69 5.30 5.92 5.72 0.05", "82 (Ga3Zn) 1.96 2.08 1.90 1.80 1.95 1.89 0.89", "83 (Ga3) 1.85 1.90 6.24 5.82 6.44 6.26 0.10", "84 (Ga2Zn) 1.82 1.99 6.29 5.90 6.47 6.30 0.26", "85 (Ga3) 1.87 1.95 4.81 4.52 4.94 4.83 0.38", "86 (Ga2) 1.83 1.84 4.34 4.09 4.46 4.35 0.73", "87 (Ga2Zn) 1.82 1.99 5.73 5.42 5.88 5.74 0.46", "88 (Ga3) 1.84 1.93 5.94 5.58 6.11 5.97 0.18", "89 (Ga2Zn) 1.82 1.98 6.05 5.59 6.26 6.06 0.53", "90 (Ga2) 1.79 1.81 -5.54 -5.26 -5.71 -5.56 0.71", "91 (Ga2Zn) 1.86 1.94 4.37 4.00 4.60 4.37 0.32", "92 (Ga3) 1.82 2.01 6.83 6.36 7.04 6.85 0.38", "93 (Ga3) 1.84 1.95 6.13 5.74 6.33 6.15 0.12", "94 (Ga2Zn) 1.80 1.99 4.97 4.51 5.19 4.97 0.61", "95 (Ga3) 1.88 1.95 4.54 4.26 4.74 4.55 0.24", "96 (Ga2Zn) 1.83 1.91 4.51 4.12 4.76 4.53 0.38", "97 (Ga3) 1.84 1.90 5.58 5.16 5.82 5.60 0.13", "98 (Ga3) 1.80 1.92 5.42 5.08 5.59 5.44 0.45", "99 (Ga2Zn) 1.81 1.95 4.95 4.65 5.12 4.96 0.27", "100 (Ga2Zn) 1.82 2.06 5.51 5.14 5.73 5.53 0.41", "101 (Ga2Zn) 1.83 2.01 4.51 4.33 4.59 4.51 0.81", "102 (Ga2Zn) 1.84 1.97 5.69 5.28 5.91 5.70 0.30", "103 (Ga3) 1.83 2.05 4.52 4.29 4.64 4.53 0.73", "104 (Ga2Zn) 1.85 1.99 5.03 4.78 5.19 5.04 0.69", "105 (Ga3) 1.86 1.93 5.70 5.32 5.88 5.71 0.22", "106 (Ga3) 1.82 2.00 3.57 3.30 3.73 3.57 0.36", "107 (Ga2Zn2) 1.88 2.09 2.00 1.88 2.09 2.01 0.69", "108 (Ga3) 1.87 1.93 5.59 5.24 5.80 5.61 0.36", "109 (Ga3) 1.86 1.92 4.15 3.97 4.25 4.16 0.42", "110 (Ga3) 1.80 1.93 5.39 5.09 5.58 5.41 0.45", "111 (Ga3Zn) 1.89 2.07 -2.42 -2.37 2.47 -2.42 0.98", "112 (Ga3) 1.90 1.91 5.30 4.99 5.43 5.31 0.27", "113 (Ga3Zn) 1.86 2.20 3.36 3.19 3.43 3.37 0.15", "114 (Ga3) 1.86 1.97 5.22 4.86 5.38 5.24 0.58", "115 (Ga3) 1.85 1.95 4.94 4.58 5.17 4.95 0.35", "116 (Ga3) 1.86 1.89 5.89 5.50 6.09 5.91 0.26", "117 (Ga4) 1.96 2.15 1.86 1.83 1.90 1.87 0.65", "118 (Ga3) 1.86 1.92 5.26 4.94 5.45 5.28 0.67", "119 (Ga3) 1.84 1.93 6.00 5.60 6.19 6.02 0.17", "120 (Ga2Zn) 1.82 2.02 6.58 6.19 6.73 6.59 0.39", "121 (Ga3) 1.84 1.97 5.68 5.32 5.87 5.70 0.30", "122 (Ga2Zn) 1.88 2.01 -3.24 -3.20 -3.27 -3.25 0.92", "123 (Ga3) 1.85 1.96 6.17 5.80 6.38 6.19 0.16", "124 (Ga2Zn) 1.82 1.93 5.46 5.14 5.60 5.47 0.45", "125 (Ga3) 1.87 2.06 4.99 4.71 5.17 5.01 0.10", "126 (Ga3) 1.82 1.89 4.01 3.69 4.18 4.02 0.86", "127 (Ga2Zn) 1.86 1.95 3.58 3.37 3.72 3.59 0.43", "128 (Ga2Zn) 1.79 2.01 4.03 3.76 4.19 4.04 0.93", "129 (Ga3) 1.86 1.95 5.95 5.62 6.14 5.97 0.20", "130 (Ga2Zn) 1.88 2.02 6.12 5.72 6.32 6.13 0.65", "131 (Ga3) 1.86 1.88 5.14 4.74 5.38 5.16 0.26", "132 (Ga3Zn) 1.85 2.45 3.94 3.70 4.10 3.96 0.19", "133 (Ga3Zn) 1.86 2.23 3.42 3.20 3.55 3.44 0.67", "134 (Ga3) 1.82 1.93 4.47 4.21 4.58 4.49 0.96", "135 (Ga2Zn2) 1.84 2.10 -3.43 -3.27 -3.55 -3.45 0.99", "136 (Ga2Zn) 1.82 1.94 5.36 4.87 5.59 5.37 0.86", "137 (Ga3) 1.82 1.95 5.62 5.23 5.83 5.63 0.65", "138 (Ga3) 1.83 1.93 5.67 5.25 5.92 5.69 0.44", "139 (Ga2Zn) 1.81 2.03 4.41 4.18 4.57 4.42 0.29", "140 (Ga3Zn) 1.85 2.40 3.70 3.47 3.80 3.71 0.57", "141 (Ga3) 1.86 1.91 6.33 5.95 6.52 6.35 0.14", "142 (Ga2Zn) 1.83 2.11 4.68 4.39 4.83 4.70 0.86", "143 (Ga2Zn) 1.81 2.02 4.06 3.81 4.15 4.07 0.81", "144 (Ga2Zn2) 1.84 2.22 3.70 3.49 3.82 3.71 0.93", "145 (Ga3) 1.82 1.95 6.07 5.71 6.25 6.09 0.43", "146 (Ga2Zn) 1.84 2.06 5.09 4.79 5.25 5.11 0.83", "147 (Ga3Zn) 1.89 2.41 3.20 3.09 3.31 3.22 0.50", "148 (Ga3) 1.90 1.96 -4.73 -4.56 -4.81 -4.74 0.80", "149 (Ga2Zn) 1.83 1.94 5.65 5.31 5.81 5.65 0.36", "150 (Ga3) 1.80 1.91 5.37 5.04 5.54 5.39 0.59", "151 (Ga3) 1.82 2.06 5.57 5.19 5.78 5.58 0.36", "152 (Ga2Zn) 1.87 1.97 5.83 5.53 5.96 5.83 0.34", "153 (Ga3) 1.85 1.89 6.49 6.08 6.69 6.50 0.27", "154 (Ga3) 1.84 2.06 4.99 4.68 5.14 5.01 0.62", "155 (Ga3) 1.81 2.10 5.11 4.81 5.28 5.13 0.62", "156 (Ga2Zn) 1.83 1.98 4.69 4.39 4.86 4.70 0.71", "157 (Ga3) 1.86 1.91 5.72 5.29 5.96 5.73 0.13", "158 (Ga2Zn) 1.79 2.20 -5.13 -4.82 -5.33 -5.15 0.62", "159 (Ga3) 1.86 1.98 -5.04 -4.85 5.14 -5.06 1.00", "160 (Ga2Zn) 1.79 1.97 5.62 5.27 5.74 5.63 0.61", "161 (Ga3) 1.80 2.05 4.63 4.27 4.83 4.65 0.49", "162 (Ga3) 1.87 1.95 4.65 4.44 4.80 4.66 0.97", "163 (Ga3) 1.87 1.91 3.71 3.47 3.89 3.73 0.95", "164 (GaZn2) 1.83 1.99 5.75 5.31 5.92 5.74 0.45", "165 (Ga2Zn2) 1.83 2.22 -3.32 -3.15 -3.45 -3.33 0.99", "166 (Ga2Zn) 1.83 2.07 4.74 4.42 4.93 4.75 0.65", "167 (Ga2Zn) 1.83 2.03 5.71 5.32 5.91 5.73 0.55", "168 (Ga2Zn) 1.79 1.97 4.71 4.25 4.93 4.72 0.62", "169 (Ga3) 1.88 1.94 5.49 5.10 5.70 5.51 0.12", "170 (Ga2Zn) 1.78 1.97 5.67 5.29 5.86 5.69 0.29", "171 (GaZn2) 1.89 1.95 3.34 3.11 3.45 3.35 0.73", "172 (Ga3) 1.86 1.94 5.12 -4.81 5.31 -5.13 1.00", "173 (Ga2Zn2) 1.82 2.29 -3.37 3.24 -3.49 -3.38 0.98"], "mean_size_of_C_Q_MHz": {"all": {"r²SCAN": 4.89, "LAK": 4.58, "HSE06": 5.05, "semicore r²SCAN": 4.9}, "the 3 with 2 metals": {"r²SCAN": 5.09, "LAK": 4.8, "HSE06": 5.24, "semicore r²SCAN": 5.1}, "the 84 with 3 metals": {"r²SCAN": 5.2, "LAK": 4.86, "HSE06": 5.37, "semicore r²SCAN": 5.21}, "the 15 with 4 metals": {"r²SCAN": 3.1, "LAK": 2.96, "HSE06": 3.2, "semicore r²SCAN": 3.12}}}, "run_times": ["r²SCAN ground state, with core levels and field gradients, in VASP (174 atoms): 633 s on 16 vCPUs (Intel Xeon).", "LAK ground state, with core levels and field gradients, in VASP (174 atoms): 812 s on 16 vCPUs (AMD EPYC).", "HSE06 ground state, with core levels and field gradients, in VASP (174 atoms): 4,225 s on 16 vCPUs (AMD EPYC).", "semicore r²SCAN ground state, with core levels and field gradients, in VASP (174 atoms): 1,936 s on 16 vCPUs (AMD EPYC)."]}